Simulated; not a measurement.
{"formula": "PbSc2S4", "space_group": "Pnma", "property": "refractive index and optical absorption", "method": {"name": "r²SCAN by independent particles, moved to HSE06's gap, without excitons, local fields, phonons or spin–orbit coupling", "program": "dft", "known_error": "In our tests on 54 crystals with direct gaps over 1.2 eV, it missed the refractive index measured below the gap by 3% on average, while Abbe numbers were about a quarter too high, and absorption near the edge was often only half the measured."}, "notes": ["If p, d or f levels of Pb form a band edge, spin–orbit coupling mixes them, which can brighten a weak or forbidden transition, though not one that parity forbids, and can shrink the spread between polarisations.", "The onsets share the error of HSE06's gap. In our tests on 56 compounds of Tl, Pb or Bi, HSE06 without spin–orbit coupling missed the measured gap by 0.5 eV on average, and was usually too wide.", "The remaining notes are on the crystal's structure and ground state.", "Without spin–orbit coupling, the gap in r²SCAN of a compound of Pb, Bi or Po can be far wider than the real one, as it is in PbTe and Bi₂Te₃.", "With spin–orbit coupling a gap in r²SCAN is usually too narrow, so it needn't be nearer the real one than the gap without."], "values": {"refractive_index_at_long_wavelengths": 2.82, "electronic_permittivity": 7.97, "refractive_index_at_589_nm": 3.09, "refractive_index_at_589_nm_by_polarisation": {"along a": 3.06, "along b": 3.09, "along c": 3.12}, "birefringence_at_long_wavelengths": 0.04, "birefringence_at_589_nm": 0.054, "abbe_number": null, "onset_of_direct_absorption_at_1_per_μm_eV": 2.88, "onset_above_band_gap_eV": 0.48, "onset_of_direct_absorption_at_10_per_μm_eV": 3.32, "direct_absorption_at_589_nm_per_μm": 0, "efficiency_of_an_ideal_solar_cell_0.5_μm_thick_by_direct_absorption_percent": 5.2}, "structure": {"cell": {"a": 11.753, "b": 3.768, "c": 13.714}, "sites": [["Pb", "4c", 0.2431, 0.25, 0.1705], ["Sc", "4c", 0.0572, 0.25, 0.3885], ["Sc", "4c", 0.083, 0.25, 0.9038], ["S", "4c", 0.0874, 0.25, 0.5725], ["S", "4c", 0.2975, 0.25, 0.8422], ["S", "4c", 0.3789, 0.25, 0.5294], ["S", "4c", 0.4664, 0.25, 0.2841]], "relaxed_in": "r²SCAN", "starting_structure": "a measured one from the Crystallography Open Database"}, "ground_state": {"method": "r²SCAN", "program": "dft", "energy_above_hull_meV_per_atom": 0, "magnetic_order": "none"}, "notes_on_the_results": {"notes": ["Every transition is moved up by 0.56 eV, which makes the least direct gap 2.61 eV, as in HSE06. The band gap in HSE06 is 2.40 eV, and without phonons nothing is absorbed between the two.", "The transition across r²SCAN's least direct gap, at Γ, is forbidden or nearly so: its Kane energy 2|p|²/m is under 0.01 eV. The first transition at that point whose mean Kane energy is 1 eV or more lies 0.63 eV higher.", "Some polarisation reaches 1 per μm at 2.81 eV, and at 3.02 eV all of them do, a spread of 0.21 eV. By axis, it is first reached at 2.90 eV along a, 3.02 eV along b and 2.81 eV along c.", "Up to 10 eV, the mean ε₂, smoothed by 0.1 eV, has a peak of 16 at 4.0 eV.", "The mean index rises by 0.2535 from 656 to 486 nm, for an Abbe number of 8.3, which doesn't count, since the crystal absorbs at or near those wavelengths.", "Sunlight (AM1.5G) offers 7.5 mA/cm² above the band gap of 2.40 eV, of which a film 500 nm thick on a mirror, with no reflection at its front, absorbs 2.7 by direct transitions. With only the radiative loss of a perfect absorber with that gap, a film's efficiency would be 5.2%.", "Spin–orbit coupling, which is left out, narrows the band gap by 0.21 eV, but hardly changes the least direct one."]}, "run_times": {"this_property": ["HSE06 single point with band energies (28 atoms, 24 k-points, bands at 4 k-points): 33 s on 32 vCPUs (AMD EPYC).", "r²SCAN single point with independent-particle optics, 2 runs (28 atoms, 28 k-points): 48 s (1 k-point for the optics, 86 empty bands) and 19 min (154 empty bands, k·p interpolation between the k-points) on 4 vCPUs (AMD EPYC).", "Together these used 96 vCPU-minutes."]}}